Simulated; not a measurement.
{"formula": "Mn2Sc2O7", "space_group": "Fd-3m", "property": "barrier to an ion's migration", "of": {"ion": "O", "charge": -2, "mechanism": "vacancy", "path": "the easiest"}, "method": {"name": "r²SCAN+U (U = 1.7 eV on Mn) in a supercell, on paths from nudged elastic bands in the learned potential PET-OMat", "program": "The DFT code, with UPET 0.3.1 and ASE 3.30 for the paths", "known_error": "For doubly charged ions in magnets we have compared only two barriers with measurements, and r²SCAN+U was within the measured range for Co in CoO, and 0.4 eV above it for Ni in NiO, where half of that came from a saddle that ended in a higher electronic state."}, "notes": ["The barrier is the least energy, above the lowest form of one isolated vacancy, at which the hops that were found join into an endless path. The energy to make the vacancy, its binding to other defects, and zero-point motion are left out.", "The supercell has 88 atoms and repeats every 9.6 Å, with the crystal's lattice held. The vacancy is made by removing O²⁻, against a uniform background charge, so no polaron goes with it.", "The potential's own figures and the size corrections come from structures that the learned potential PET-OMat relaxed and DFT didn't. The potential was trained on PBE, and has no notion of charge.", "Each energy has its own size correction, for the strain between the defect and its periodic copies, which the potential finds in a cell of 176 atoms. By a sum over point charges, the charge's interaction with its copies makes the barrier too high by about 0.5 eV divided by the static permittivity, which wasn't calculated.", "An element's sites are numbered in the order in which the structure lists them.", "The search follows a limited number of forms and hops, and can miss a lower path.", "Fixed settings of the search for hops, unless a run says otherwise: BFGS relaxes the defect's forms to 0.015 eV/Å or for 150 steps, whichever comes first. Each hop is first relaxed halfway along, in up to 5 of the roomiest ways past the atoms in between. Only hops that may bear on a barrier, and a few more, get a band, by one of those ways. Another way gets one only if its middle lies below that band's top, so a lower way can be missed. A band starts with 5 to 9 images between its ends, and has springs of 1 eV/Å² and the improved tangent. FIRE moves it to 0.3 eV/Å or for 25 steps, and then, with its top image climbing and looser limits for the others, to 0.04 eV/Å or for 80 steps. A band that passes a resting place is split there. A top image that hasn't settled is then moved on its own, by BFGS. A hop is given up if its ends relax to other places, if over 0.12 eV/Å is left on its top image, or if an atom jumps over 2.2 Å between images. In a larger cell BFGS relaxes each form and saddle to 0.01 eV/Å or for 110 steps, with a saddle kept from moving along its unstable mode, or along its band if none is found. It counts as lost there if its fastest atom's distance to one of its 4 nearest neighbours changes by over 0.3 Å. Any band still running 120 minutes into the search is stopped, and so is any relaxation at 180 minutes.", "Fixed settings of the denser bands in PET-OMat: up to 12 hops that still have no saddle, and may decide the easiest path or the barrier that was asked for, get such bands from two starts, and keep the lower. Those have 7 to 35 images between their ends, whatever number the run has set, and springs of 5 eV/Å². FIRE moves them whole for up to 250 steps, and only then do their top images climb, by BFGS. They are given up 220 minutes into the search, and in this potential the search's other two limits on time are 180 minutes longer than usual.", "Fixed settings of DFT's correction of a hop: it takes up to 10 quasi-Newton steps, which start from the potential's force constants and move no atom over 0.2 Å. They end once the next is predicted to change the energy by under 0.02 eV, or 0.06 after the last that is allowed, and that change is added. A saddle whose first forces reach 0.15 eV/Å (rms) is also tested by a step off it, if any step is left.", "The remaining notes are on the crystal's structure and ground state.", "In our tests on oxides, the gap in r²SCAN with a U missed measured ones by 0.5 eV on average, and was about as often too wide as too narrow.", "r²SCAN+U can choose the wrong magnetic order, or give one to a crystal that really has none."], "caution": "Some of these results are doubtful; see the notes after them.", "structure": {"origin_choice": 2, "cell": {"a": 9.59}, "sites": [["Mn", "16c", 0, 0, 0], ["Sc", "16d", 0.5, 0.5, 0.5], ["O", "8b", 0.375, 0.375, 0.375], ["O", "48f", 0.3351, 0.125, 0.125]], "relaxed_in": "r²SCAN+U (U = 1.7 eV on Mn)", "starting_structure": "a calculated one from the Materials Project"}, "values": {"barrier_eV": 0.79, "path_crosses_the_crystal": "in all three directions", "hops_calculated_in_DFT": [{"between": "O2 and O2", "length_Å": 2.46, "saddle_above_the_lowest_form_eV": 0.79}], "neighbours_of_the_moving_ion": {"at_the_limiting_saddle": "1 Mn at 1.74 Å and 1 Sc at 2.00 Å", "nearest_other_atom_there": "O at 2.52 Å", "nearest_Mn_there_had_they_not_moved": "1.62 Å", "nearest_Mn_when_it_is_on_its_lattice_site": "2 at 1.88 Å"}, "size_correction_in_the_barrier_eV": -0.07, "by_the_learned_potential_alone": {"barrier_eV": 0.95, "energies_along_the_limiting_hop_without_size_correction_eV": [0.0, 0.23, 0.74, 1.01, 0.85, 0.32, 0.01], "limiting_hop_bows_by_Å": 0.1}}, "ground_state": {"method": "r²SCAN+U", "program": "dft", "energy_above_hull_meV_per_atom": 0, "magnetic_order": "ferromagnetic"}, "notes_on_the_results": {"notes": ["As the potential relaxes it, without DFT, the vacancy is lowest at O2. It is 2.21 eV higher at O1.", "The supercell's net moment is 48.0 μB with the vacancy at rest, and 48.0 at the saddle. Each was started from one pattern of spins, and other states of the spins or orbitals, which weren't searched, could shift the barrier.", "On the potential's vacancy and saddle, r²SCAN+U found forces of 0.58 eV/Å (rms). Relaxing them in r²SCAN+U moved atoms by up to 0.16 Å. That took 4 steps for the vacancy and 4 steps for the saddle.", "Of 4 candidate hops, the potential has a finished band for 2. With no correction for the cell's size, it has the limiting hop's top at 1.01 eV. The lowest hop that this calculation left to the potential is one from O2 to O2, of 2.85 Å along ⟨110⟩, with its top at 0.57 eV. Those with no finished band include one from O2 to O1, of 2.78 Å along ⟨100⟩, whose roughly relaxed middle lies at 2.55 eV.", "To the potential this lattice is squeezed, with a mean pressure of 7.6 GPa, which can shift its own values. PET-OMat learned the oxides and fluorides of Mn with a Hubbard U. PET-OMat takes no spins as input, and learned mostly from parallel ones.", "In the supercell the potential has 1.01 eV for the saddle that limits its own easiest path, and on the same structures, with no atom moved, a second potential, MACE-MPA-0, has 0.99 eV."]}, "run_times": {"this_property": ["The learned potential PET-OMat, relaxations and nudged elastic bands for a vacancy's hops, then single points of the smaller cell in MACE-MPA-0 (87 atoms, at least 2 paths, minima and saddles relaxed again with 175 atoms): 5.3 min on 16 vCPUs (AMD EPYC).", "The learned potential PET-OMat, finite-difference Hessian to precondition DFT's steps, 2 runs (87 atoms): 61 to 86 s each on 4 vCPUs (AMD EPYC).", "r²SCAN+U single point, 11 runs (87 atoms, 1 k-point, spin-polarised, charged cell): 44 to 58 s each on 4 vCPUs, summing to 9.2 min.", "Together these used 2.2 vCPU-hours."]}}